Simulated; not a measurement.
{"formula": "LuIr2", "space_group": "Fd-3m", "property": "relaxed structure and ground state", "method": {"name": "RPBE", "program": "dft", "in_general": "The crystal is relaxed with density functional theory in a plane-wave PAW code, using RPBE, a GGA functional, with spin. DFT starts from a learned potential's guess (PET-MAD or PET-OMat) where that lies near the starting structure, and from the starting structure too where the guess goes far. A few collinear magnetic orders are tried wherever a moment survives, and the relaxation keeps the starting symmetry unless such an order lowers it. All this is at 0 K, for perfectly ordered crystals, without zero-point energy, spin–orbit coupling, a Hubbard U or long-range dispersion forces."}, "values": {"volume_Å3_per_atom": 18.0, "density_g_per_cm3": 17.21, "formation_energy_eV_per_atom": -0.78, "band_gap_eV": 0.0, "magnetic_order": "none"}, "structure": {"origin_choice": 2, "cell": {"a": 7.559}, "sites": [["Lu", "8a", 0.125, 0.125, 0.125], ["Ir", "16d", 0.5, 0.5, 0.5]], "relaxed_in": "RPBE", "starting_structure": "a measured one from the Crystallography Open Database", "before_relaxation": {"space_group": "Fd-3m", "origin_choice": 2, "cell": {"a": 7.453}, "sites": [["Lu", "8a", 0.125, 0.125, 0.125], ["Ir", "16d", 0.5, 0.5, 0.5]]}}, "measured": ["Measured at an unlisted temperature: a = 7.453 Å (Takano et al., Solid State Communications 61, 611, 1987; COD 1522985). The relaxed volume is 4.3% larger."], "notes_on_the_results": {"notes": ["Relaxed LuIr₂: space group Fd-3m, 6 atoms in the primitive cell, 18.00 Å³ per atom, 17.21 g/cm³", "Neighbours: Lu has 12 Ir at 3.13 Å and 4 Lu at 3.27 Å. Ir has 6 Ir at 2.67 Å and 6 Lu at 3.13 Å [icosahedron].", "Formation energy: −0.780 eV per atom, from hcp Lu (space group P6_3/mmc) and fcc Ir (space group Fm-3m).", "Magnetism: no moments. No lower state came from starting with parallel spins.", "Band gap (RPBE): none, so it is a metal. The density of states at the Fermi level, averaged over about 0.1 eV, is 0.59 per eV per atom."]}, "run_times": {"this_calculation": ["RPBE single point, 5 runs (6 atoms): from 3 s (7×7×7 k-mesh, light settings) to 4 s (9×9×9 k-mesh) on 4 vCPUs (AMD EPYC), summing to 18 s.", "RPBE relaxation (6 atoms, 7×7×7 k-mesh, 5 steps): 7 s on 4 vCPUs (AMD EPYC).", "RPBE single point with band energies (6 atoms, 432 k-points, bands at 72 k-points): 4 s on 4 vCPUs (AMD EPYC).", "Together these used 1.9 vCPU-minutes."]}}